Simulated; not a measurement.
{"formula": "TaCr2", "space_group": "P6_3/mmc", "property": "plasma frequency and Fermi velocity", "method": {"name": "r²SCAN", "program": "The DFT code and BoltzTraP2 26.3.1", "known_error": "In our tests on 28 metals, its plasma frequencies missed the measured ones by 13% in the median and were mostly too high, most of all in the magnets Fe and FeSn, at 1.7 and 2.6 times the measured."}, "notes": ["BoltzTraP2 interpolated the bands from 675 irreducible k-points. The sums over the Fermi surface are at 300 K, without spin–orbit coupling. The plasma frequency is Drude's, unscreened. All electrons are taken to have one mean free path λ, which isn't calculated. Correlations that make electrons heavier are left out.", "The remaining notes are on the crystal's structure and ground state.", "A real form can lie above another if it is made at high pressure or temperature. DFT can also misrank two forms, as r²SCAN puts rutile above anatase, and hcp Co above bcc.", "r²SCAN puts the magnetic metals Cr, Fe and Co too low in energy beside many of their compounds, so one that has been made can seem unstable, most of all where that element is among its competing phases."], "caution": "The crystal's structure or ground state is in some doubt; see the notes after the results.", "structure": {"cell": {"a": 4.869, "c": 7.995}, "sites": [["Ta", "4f", "1/3", "2/3", 0.06], ["Cr", "2a", 0, 0, 0], ["Cr", "6h", 0.8302, 0.6604, 0.25]], "relaxed_in": "r²SCAN", "starting_structure": "a measured one from the Crystallography Open Database"}, "values": {"plasma_frequency_eV": 3.18, "rms_fermi_velocity_1e5_m_per_s": 2.62, "resistivity_times_mean_free_path_1e-16_ohm_m2": 13.6, "lowest_plasma_frequency_eV": 3.08, "highest_plasma_frequency_eV": 3.35, "resistivity_times_mean_free_path_along_best_axis_1e-16_ohm_m2": 11.0, "resistivity_times_mean_free_path_along_worst_axis_1e-16_ohm_m2": 15.3}, "ground_state": {"method": "r²SCAN", "program": "dft", "energy_above_hull_meV_per_atom": 72, "magnetic_order": "none"}, "notes_on_the_results": {"notes": ["The plasma frequency is 3.08 eV in the ab plane and 3.35 along c, with a root mean square of 3.18.", "The resistivity times λ is 15.3 × 10⁻¹⁶ Ω m² in the ab plane and 11.0 along c, with a harmonic mean of 13.6.", "The remaining notes are on the crystal's structure and ground state.", "Another structure of this formula, one from the Materials Project in space group Fd-3m, lies 12 meV per atom below the crystal."]}, "run_times": {"this_property": ["r²SCAN single point with band energies (12 atoms, 320 k-points, bands at 56 k-points): 16 s on 4 vCPUs (AMD EPYC).", "r²SCAN single point with band energies, 6 runs (12 atoms, 320 k-points): from 10 s (bands at 320 k-points) to 21 s (bands at 280 k-points) on 16 vCPUs, summing to 97 s.", "BoltzTraP2, band interpolation and Boltzmann transport, 4 runs (12 atoms, 10 bands): from 4 s (56 irreducible k-points) to 7 s (675 irreducible k-points) on 4 vCPUs (Intel Xeon), summing to 19 s.", "Together these used 28 vCPU-minutes."]}}